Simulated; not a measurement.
{"formula": "CsAu(NH3)", "space_group": "C2/c", "property": "orbital make-up of the electronic states", "method": {"name": "r²SCAN, with Löwdin's projections of the states", "program": "our DFT code", "known_error": "In our tests on 61 crystals, our DFT code and VASP agreed within 0.05 eV on a centre and 1 point on a share nine times in ten, but another choice of orbitals often changes a share by 10 to 60% of itself, and typically moves a centre by 0.1 eV, or by 0.3 for an early metal's d and 0.7 for a metal's p."}, "notes": ["Our DFT code projects the states on free atoms' orbitals, made orthogonal by Löwdin's method, and our own script averages over energy, so counts and shares are approximate.", "A shell's centre is the mean energy of the middle 80% of its filled states, over all its element's atoms, and its marks are the means around their 10% and 90% points. Its count includes its share of the bonds, so a formally empty shell has one too.", "What a shell has below the lowest energy that is counted, as in the 2s bands of N, O and F, is left out, so its count can be short.", "Energies are from the valence-band top, and states are counted down to −12 eV, or −17 for Cs 5p. A shell may have gaps between its marks, so its centre is a mean and needn't be a level. Weight in a distant band can pull a mark far out, and the centre too.", "The shares of the highest filled and the lowest empty state are means over any states that are degenerate with them. Those within 0.3 eV can differ, since a flatter band nearby can outweigh that state.", "The empty d shell of Cs isn't projected on, so the other atoms' shares take in part of that weight.", "These states are calculated without spin–orbit coupling, which would split Au 5d and Cs 5p."], "caution": "Some of these results are doubtful; see the notes after them.", "structure": {"cell": {"a": 7.623, "b": 7.007, "c": 16.654, "beta": 103.5}, "sites": [["Cs", "8f", 0.0717, 0.1258, 0.3949], ["Au", "8f", 0.102, 0.3753, 0.951], ["N", "8f", 0.2222, 0.519, 0.2489], ["H", "8f", 0.1695, 0.4542, 0.7991], ["H", "8f", 0.2466, 0.376, 0.2493], ["H", "8f", 0.1207, 0.4554, 0.6975]], "relaxed_in": "r²SCAN", "starting_structure": "a measured one from the Crystallography Open Database"}, "values": {"filled_shells": {"Cs 5p": {"electrons_per_atom": 6.0, "centre_eV": -9.38, "lower_mark_eV": -9.7, "upper_mark_eV": -8.7}, "Au 5d": {"electrons_per_atom": 9.9, "centre_eV": -2.95, "lower_mark_eV": -3.6, "upper_mark_eV": -2.3}, "N 2p": {"electrons_per_atom": 4.4, "centre_eV": -6.94, "lower_mark_eV": -9.4, "upper_mark_eV": -3.7}, "H 1s": {"electrons_per_atom": 0.5, "centre_eV": -8.77, "lower_mark_eV": -9.6, "upper_mark_eV": -7.3}}, "shares_within_0.3_eV_of_the_valence_band_top_percent": {"Au 5d": 6, "H 1s": 6, "N 2p": 4, "the rest": 83}, "shares_within_0.3_eV_of_the_conduction_band_bottom_percent": {"H 1s": 4, "N 2p": 2, "Au 5d": 1, "the rest": 94}, "shares_of_the_highest_filled_state_percent": {"H 1s": 9, "Au 5d": 5, "N 2p": 5, "the rest": 82}, "shares_of_the_lowest_empty_state_percent": {"H 1s": 6, "N 2p": 2, "the rest": 91}}, "ground_state": {"method": "r²SCAN", "program": "our DFT code", "energy_above_hull_meV_per_atom": 12, "magnetic_order": "none"}, "notes_on_the_results": {"notes": ["The highest energy at which Cs 5p holds most of the states is −9.14 eV, with no empty range between that and the next filled states.", "The rest of the states lies in shells that aren't named, such as most elements' outer s, or in no orbital, as between the atoms. At the valence-band top and conduction-band bottom it is so large that the named shells are a poor description. Most metals' empty p shells aren't projected on, so their neighbours' counts and shares take in part of that weight.", "The remaining notes are on the crystal's structure and ground state.", "At its size, the gap in r²SCAN is typically 20 to 40% too narrow, by our tests, and can be under half the real one."]}, "run_times": {"this_property": ["Our DFT code, r²SCAN single point with density of states (24 atoms, 5×5×5 k-mesh, 11×11×11 k-mesh for the density of states): 1.8 min on 16 vCPUs (AMD EPYC)."]}}